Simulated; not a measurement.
{"formula": "Mo4Cr", "space_group": "I4/m", "property": "electric field gradients and quadrupole couplings", "method": {"name": "r²SCAN", "program": "dft", "known_error": "In our tests on 74 crystals, none a known magnet or with a U, 83 quadrupole couplings lay typically 10% from the measured ones, but small ones can be far off, and in four salts with nearly degenerate d orbitals Fe's Mössbauer splittings were mostly 1.6 to 3 times too large."}, "notes": ["The gradients are for atoms at rest. Vzz is the tensor's principal value of largest size. A coupling is the size of eQVzz/h, for the isotope's tabulated quadrupole moment Q (Stone, IAEA, INDC(NDS)-0833, 2021).", "The gradients are those of the magnetic state, whose order, uneven filling of the orbitals or slight distortion can give a site a gradient or an asymmetry that the structure's symmetry forbids. Where it makes a site's atoms differ, the largest is given. An NQR line leaves out the hyperfine field of that order, which would split it.", "The remaining notes are on the crystal's structure and ground state.", "r²SCAN puts the magnetic metals Cr, Fe and Co too low in energy beside many of their compounds, so one that has been made can seem unstable, most of all where that element is among its competing phases.", "r²SCAN can give a metal moments that are too large, or that the real one lacks, and can choose the wrong order."], "caution": "Some of these results are doubtful; see the notes after them.", "structure": {"cell": {"a": 6.946, "c": 3.112}, "sites": [["Mo", "8h", 0.2009, 0.3984, 0], ["Cr", "2a", 0, 0, 0]], "relaxed_in": "r²SCAN", "starting_structure": "a calculated one from the Alexandria database"}, "values": {"sites": {"Mo": {"Vzz_1e21_V_per_m2": 1.26, "asymmetry": 0.21, "isotope": "95Mo", "quadrupole_coupling_size_MHz": 0.671, "highest_NQR_line_MHz": 0.199}, "Cr": {"Vzz_1e21_V_per_m2": 1.53, "asymmetry": 0.0, "Vzz_axis": "along c", "isotope": "53Cr", "quadrupole_coupling_size_MHz": 5.56, "highest_NQR_line_MHz": 2.78}}}, "ground_state": {"method": "r²SCAN", "program": "dft", "energy_above_hull_meV_per_atom": 97, "magnetic_order": "antiferromagnetic"}, "notes_on_the_results": {"notes": ["By Löwdin's projections, Cr's d orbitals hold 5.07 electrons, and dxy + dx²−y² − (dxz + dyz)/2 − dz² is +0.05, with z along the axis of Vzz. These counts move charge from anions to cations, so they compare only between sites with like neighbours, and to about 0.03 electron. A positive imbalance makes Vzz more positive, but uneven p orbitals, which aren't counted, often outweigh it.", "At Mo, a coarser mesh of k-points may change the gradient by up to a quarter, or by 0.04 × 10²¹ V/m² where it is small."]}, "run_times": {"this_property": ["r²SCAN single point with electric field gradients, 2 runs (10 atoms, spin-polarised): 37 s (1,274 k-points) and 59 s (2,592 k-points) on 16 vCPUs (AMD EPYC).", "r²SCAN single point (10 atoms, 550 k-points, spin-polarised): 22 s on 16 vCPUs (AMD EPYC).", "Together these used 31 vCPU-minutes."]}}